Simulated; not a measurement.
{"material": "MoSi₂ on InAlP₂(110)", "family": "semiconductors under one contact", "design": {"semiconductor": "InAlP2", "face": "(110)", "contact": "MoSi2"}, "name": "MoSi₂ on InAlP₂(110)", "semiconductor": "InAlP2", "semiconductor_face": "(110)", "contact": "MoSi2", "contact_structure": "MoSi₂ type", "contact_space_group": "I4/mmm", "spin": "none, so any magnetic order is left out", "terminating_element": null, "segregated_element": null, "method": "Periodic cells of alternating semiconductor and contact, each with two interfaces and its own orientation of the contact, which takes the strain. The learned potential PET-MAD chose each cell's endings and arrangement. Our DFT code then relaxed all but the semiconductor's middle in r²SCAN (PAW, 480 eV). A barrier joins r²SCAN's Fermi level to the bulk's HSE06 band edges through the electrostatic potential in that middle, with spin–orbit coupling in the valence edge. It and the interface energy are means of the cell's two interfaces. The interface energy is against the bulk semiconductor and the strained contact, whose strain energy is the learned potential's, at the chemical potentials given, which are in the middle of any range that is left free, and against the pure element for any added atoms. That with no reservoir has each cell at the potentials that favour it least, of those that the two crystals allow with the difference between the two mixed elements held as given. A relaxation has settled once its forces are under 0.12 eV/Å and the next step promises under 0.03 eV, or once they are under 0.35 eV/Å and two steps have gained under 0.03 eV.", "check_against_measurements": {"summary": "The calculated electron barriers were compared with 84 published values, for cleanly laid metals and a few silicides on 16 semiconductors, and their difference between two semiconductors under one contact was 0.42 eV off (root mean square), or 0.38 eV without two partly finished cases. Diamond, SiC, GaN and ZnO were then set aside, as their barriers had been 0.6 to 1.2 eV off in separate checks of changing the contact, and on the other eleven it was 0.30 eV off, against 0.58 eV for predicting none, with barriers that were 0.16 eV too low on average, and nearly 0.4 eV on ZnS, ZnTe and CdTe. The difference between two contacts on one III–V crystal was worse than predicting none, and so was that between two nitrides or other such compounds on Si or Ge. On Ge, counting a later comparison, six of the seven contacts that were calculated under 0.35 eV measure 0.49 to 0.60. The ordered alloys, InAs, GaSb, AlSb, AlP, BP, BAs, BeTe, CdSe, the polar faces of CdS, compound contacts on any of these but Si and Ge, hole barriers, interface energies and the effect of changing the face are unchecked.", "properties": {"electron barrier": {"bar": "missed, with an error in a change of 0.42 eV, against a bar of 0.40 and 1.50 for predicting no change, once two partly finished cases are counted", "least_change_taken_as_resolved": "0.45 eV"}}, "failed": {"a barrier's change between two contacts on one III–V crystal": "an error in a change of 0.22 eV, against a bar of 0.40 and 0.17 for predicting no change", "a barrier's change between two nitrides or other such compounds on Si or Ge": "an error in a change of 0.36 eV, against a bar of 0.40 and 0.26 for predicting no change"}}, "notes": ["every interface is clean and at 0 K; the search lets the outer 3 to 4 Å of each crystal mix, which for a reactive metal can take up most or all of the contact, as that may be only 11 Å thick", "the search is short and can miss the lowest arrangement, and the barriers have no image lowering or band bending", "the k-mesh is shifted to leave out the zone's centre, so states at a band's very edge aren't sampled; a negative barrier means that the Fermi level lies in the band, and its size is rough", "VASP supplied the band edges' small steps from the k-mesh to the true extrema, and the spin–orbit shift", "the two mixed elements' chemical potentials differ as the energies of formation of InP and AlP do, or as nearly as the contact allows", "InAlP₂ is an ordered crystal, which stands for the alloy with equal parts"], "electron_barrier_eV": 1.0, "hole_barrier_eV": 1.23, "hse06_band_gap_eV": 2.23, "interface_energy_J_per_m2": 1.87, "interface_energy_with_no_reservoir_J_per_m2": 2.03, "values_are": "means over the cells", "cells_without_a_result": 0, "barrier_standard_error_eV": 0.09, "barrier_standard_error_is": "from these cells' scatter", "chemical_potentials_against_the_elements_eV": {"In": -0.36, "Al": -1.1, "P": -0.36, "Mo": -0.71, "Si": -0.35}, "cells": [{"contact_face": "(001)", "contact_strains_percent": [2.4, -3.3], "area_angstrom2": 91.3, "formula": "Al28In29Mo36P57Si63", "electron_barrier_eV": 1.01, "hole_barrier_eV": 1.22, "interface_energy_J_per_m2": 1.86, "k_mesh": [4, 4, 1], "largest_force_eV_per_angstrom": 0.098, "relaxation_settled": true, "thickest_mixed_layer_angstrom": 0.1, "contact_atoms": 99, "contact_atoms_over_3.6_angstrom_from_the_semiconductors": 66, "structure_from_the_learned_potential": {"lattice_angstrom": [[8.024, 5.692, 0.0], [-8.024, 5.692, 0.0], [5.568, -0.696, 43.318]], "species": ["Si", "Si", "Si", "Si", "Si", "Si", "Si", "Si", "Si", "Si", "Si", "Si", "Si", "Si", "Si", "Si", "Si", "Si", "Mo", "Mo", "Mo", "Mo", "Mo", "Mo", "Mo", "Mo", "Mo", "Si", "P", "P", "P", "P", "Al", "Al", "Al", "Al", "In", "In", "In", "In", "P", "P", "P", "P", "P", "P", "Al", "P", "P", "Al", "Al", "Al", "In", "In", "In", "In", "P", "P", "P", "P", "Al", "P", "Al", "P", "Al", "P", "Al", "P", "In", "In", "In", "In", "P", "P", "P", "P", "Al", "P", "Al", "P", "Al", "P", "Al", "P", "In", "In", "In", "In", "P", "P", "P", "P", "Al", "P", "Al", "P", "Al", "P", "Al", "P", "In", "In", "In", "In", "P", "P", "P", "P", "Al", "P", "Al", "P", "Al", "P", "Al", "P", "P", "P", "P", "P", "In", "In", "In", "In", "Al", "P", "Al", "Al", "P", "P", "P", "Al", "P", "In", "In", "In", "In", "P", "P", "P", "Si", "P", "In", "Si", "Si", "Si", "Si", "Si", "Si", "Si", "Mo", "Mo", "Mo", "Mo", "Mo", "Mo", "Mo", "Mo", "Mo", "Si", "Si", "Si", "Si", "Si", "Si", "Si", "Si", "Si", "Si", "Si", "Si", "Si", "Si", "Si", "Si", "Si", "Si", "Mo", "Mo", "Mo", "Mo", "Mo", "Mo", "Mo", "Mo", "Mo", "Si", "Si", "Si", "Si", "Si", "Si", "Si", "Si", "Si", "Si", "Si", "Si", "Si", "Si", "Si", "Si", "Si", "Si", "Mo", "Mo", "Mo", "Mo", "Mo", "Mo", "Mo", "Mo", "Mo"], "cartesian_positions_angstrom": [[-1.593, 5.513, -18.382], [1.098, 3.634, -18.384], [5.552, 4.26, -18.383], [-3.374, 3.002, -18.383], [-0.7, 1.074, -18.382], [2.853, 6.135, -18.38], [-6.044, 4.889, -18.375], [-4.265, 7.416, -18.379], [0.193, 8.048, -18.375], [-2.04, 7.734, -17.117], [2.416, 8.375, -17.112], [1.531, 1.402, -17.105], [-1.135, 3.307, -17.096], [5.083, 6.466, -17.099], [3.327, 3.934, -17.018], [0.629, 5.835, -17.008], [-3.819, 5.218, -17.005], [-0.234, 10.254, -17.0], [1.095, 3.539, -15.852], [5.565, 4.25, -15.844], [-1.608, 5.554, -15.831], [2.869, 6.224, -15.827], [-3.392, 2.931, -15.83], [-6.035, 4.897, -15.816], [-0.712, 1.123, -15.81], [0.192, 8.02, -15.789], [-4.257, 7.435, -15.786], [-1.156, 3.383, -14.596], [2.366, 8.379, -14.576], [5.088, 6.381, -14.571], [-2.039, 7.717, -14.545], [1.57, 1.426, -14.493], [-0.214, 10.334, -14.292], [3.367, 4.156, -14.285], [-3.791, 5.199, -14.266], [0.598, 5.561, -14.188], [-1.902, 3.029, -12.085], [1.815, 2.575, -12.051], [-2.038, 8.377, -12.039], [2.102, 8.669, -12.032], [3.889, 4.092, -11.956], [0.189, 4.57, -11.944], [-3.929, 4.551, -11.951], [-0.063, 9.992, -11.938], [6.0, 6.993, -10.184], [2.072, 7.039, -10.08], [3.988, 5.642, -10.13], [-1.962, 6.951, -9.968], [-6.071, 6.884, -9.961], [-0.061, 11.339, -10.006], [0.084, 5.737, -9.944], [-3.987, 5.723, -9.941], [-2.003, 2.8, -8.079], [2.015, 2.852, -8.029], [2.022, 8.547, -8.025], [-2.02, 8.55, -8.011], [4.014, 4.425, -8.055], [0.005, 4.378, -8.002], [-0.013, 10.073, -8.0], [-3.988, 4.378, -7.993], [-4.012, 5.692, -6.018], [2.006, 6.986, -6.018], [-8.024, 5.692, -6.018], [-2.006, 6.986, -6.018], [0.0, 5.692, -6.018], [6.018, 6.986, -6.018], [4.012, 5.692, -6.018], [-6.018, 6.986, -6.018], [2.006, 8.538, -4.012], [-2.006, 8.538, -4.012], [-2.006, 2.846, -4.012], [2.006, 2.846, -4.012], [-4.012, 4.398, -4.012], [0.0, 10.09, -4.012], [0.0, 4.398, -4.012], [4.012, 4.398, -4.012], [-4.012, 5.692, -2.006], [2.006, 6.986, -2.006], [-8.024, 5.692, -2.006], [-2.006, 6.986, -2.006], [0.0, 5.692, -2.006], [6.018, 6.986, -2.006], [4.012, 5.692, -2.006], [-6.018, 6.986, -2.006], [2.006, 8.538, 0.0], [-2.006, 8.538, 0.0], [-2.006, 2.846, 0.0], [2.006, 2.846, 0.0], [-4.012, 4.398, 0.0], [0.0, 10.09, 0.0], [0.0, 4.398, 0.0], [4.012, 4.398, 0.0], [-4.012, 5.692, 2.006], [2.006, 6.986, 2.006], [-8.024, 5.692, 2.006], [-2.006, 6.986, 2.006], [0.0, 5.692, 2.006], [6.018, 6.986, 2.006], [4.012, 5.692, 2.006], [-6.018, 6.986, 2.006], [2.006, 8.538, 4.012], [-2.006, 8.538, 4.012], [-2.006, 2.846, 4.012], [2.006, 2.846, 4.012], [-4.012, 4.398, 4.012], [0.0, 10.09, 4.012], [0.0, 4.398, 4.012], [4.012, 4.398, 4.012], [-4.012, 5.692, 6.018], [2.006, 6.986, 6.018], [-8.024, 5.692, 6.018], [-2.006, 6.986, 6.018], [0.0, 5.692, 6.018], [6.018, 6.986, 6.018], [4.012, 5.692, 6.018], [-6.018, 6.986, 6.018], [-4.018, 4.4, 8.01], [4.003, 4.392, 8.037], [0.017, 10.103, 8.045], [-0.019, 4.415, 8.066], [-1.992, 8.552, 8.014], [1.99, 2.864, 8.013], [-2.01, 2.857, 8.012], [1.994, 8.532, 8.014], [-3.995, 5.739, 9.977], [6.005, 6.904, 9.932], [0.045, 11.429, 10.046], [3.973, 5.698, 10.049], [1.945, 6.948, 9.992], [-5.986, 7.03, 10.035], [-1.984, 7.036, 10.062], [-0.061, 5.634, 10.149], [-3.993, 4.266, 11.821], [-1.994, 8.742, 11.945], [1.894, 8.518, 11.988], [-2.09, 2.525, 12.051], [2.016, 2.841, 12.071], [3.974, 4.518, 12.118], [-0.157, 4.199, 12.118], [0.081, 10.32, 12.155], [-3.765, 5.194, 13.888], [-2.51, 7.09, 13.972], [1.311, 6.636, 14.0], [0.354, 11.078, 14.466], [3.967, 4.849, 14.489], [5.744, 7.341, 14.496], [-0.458, 4.265, 14.504], [2.229, 2.232, 14.542], [-1.24, 8.769, 14.718], [3.008, 9.078, 14.729], [-5.426, 5.74, 15.809], [-0.038, 1.97, 15.82], [-2.691, 3.848, 15.838], [-0.943, 6.428, 15.86], [6.194, 5.166, 15.872], [-3.601, 8.331, 15.864], [1.771, 4.472, 15.88], [3.579, 7.001, 15.92], [0.852, 8.964, 15.962], [-3.163, 6.077, 17.021], [1.3, 6.697, 17.063], [2.201, 2.281, 17.089], [-0.475, 4.204, 17.091], [5.762, 7.369, 17.112], [0.416, 11.158, 17.124], [3.983, 4.806, 17.143], [3.109, 9.233, 17.18], [-1.385, 8.629, 17.183], [-3.614, 8.283, 18.434], [6.206, 5.156, 18.445], [-0.032, 1.982, 18.42], [-0.925, 6.394, 18.426], [0.859, 8.924, 18.46], [-5.377, 5.779, 18.424], [1.747, 4.505, 18.426], [3.532, 7.02, 18.45], [-2.689, 3.888, 18.426], [-3.156, 6.084, 19.73], [-1.377, 8.615, 19.746], [0.412, 11.152, 19.742], [-0.477, 4.189, 19.736], [1.304, 6.714, 19.751], [3.094, 9.252, 19.743], [2.192, 2.288, 19.738], [3.979, 4.818, 19.752], [5.767, 7.356, 19.747], [-3.602, 8.299, 21.022], [6.207, 5.14, 21.029], [-0.032, 1.978, 21.019], [-0.924, 6.401, 21.019], [0.86, 8.933, 21.028], [-5.382, 5.772, 21.02], [1.75, 4.504, 21.024], [3.535, 7.035, 21.024], [-2.704, 3.874, 21.023], [-3.153, 6.086, 22.342], [-1.37, 8.616, 22.35], [0.412, 11.148, 22.348], [-0.478, 4.19, 22.348], [1.305, 6.719, 22.344], [3.09, 9.251, 22.349], [2.194, 2.293, 22.346], [3.977, 4.822, 22.35], [5.763, 7.354, 22.348], [-2.704, 3.873, 23.636], [-0.925, 6.401, 23.62], [0.862, 8.933, 23.631], [-0.036, 1.977, 23.623], [1.747, 4.507, 23.634], [3.533, 7.037, 23.622], [-5.384, 5.772, 23.619], [-3.601, 8.297, 23.627], [6.205, 5.138, 23.632]]}, "structure_relaxed_in_r2scan": {"lattice_angstrom": [[8.024, 5.692, 0.0], [-8.024, 5.692, 0.0], [5.573, -0.691, 43.363]], "species": ["Si", "Si", "Si", "Si", "Si", "Si", "Si", "Si", "Si", "Si", "Si", "Si", "Si", "Si", "Si", "Si", "Si", "Si", "Mo", "Mo", "Mo", "Mo", "Mo", "Mo", "Mo", "Mo", "Mo", "Si", "P", "P", "P", "P", "Al", "Al", "Al", "Al", "In", "In", "In", "In", "P", "P", "P", "P", "P", "P", "Al", "P", "P", "Al", "Al", "Al", "In", "In", "In", "In", "P", "P", "P", "P", "Al", "P", "Al", "P", "Al", "P", "Al", "P", "In", "In", "In", "In", "P", "P", "P", "P", "Al", "P", "Al", "P", "Al", "P", "Al", "P", "In", "In", "In", "In", "P", "P", "P", "P", "Al", "P", "Al", "P", "Al", "P", "Al", "P", "In", "In", "In", "In", "P", "P", "P", "P", "Al", "P", "Al", "P", "Al", "P", "Al", "P", "P", "P", "P", "P", "In", "In", "In", "In", "Al", "P", "Al", "Al", "P", "P", "P", "Al", "P", "In", "In", "In", "In", "P", "P", "P", "Si", "P", "In", "Si", "Si", "Si", "Si", "Si", "Si", "Si", "Mo", "Mo", "Mo", "Mo", "Mo", "Mo", "Mo", "Mo", "Mo", "Si", "Si", "Si", "Si", "Si", "Si", "Si", "Si", "Si", "Si", "Si", "Si", "Si", "Si", "Si", "Si", "Si", "Si", "Mo", "Mo", "Mo", "Mo", "Mo", "Mo", "Mo", "Mo", "Mo", "Si", "Si", "Si", "Si", "Si", "Si", "Si", "Si", "Si", "Si", "Si", "Si", "Si", "Si", "Si", "Si", "Si", "Si", "Mo", "Mo", "Mo", "Mo", "Mo", "Mo", "Mo", "Mo", "Mo"], "cartesian_positions_angstrom": [[-1.596, 5.503, -18.389], [1.085, 3.614, -18.38], [5.542, 4.259, -18.382], [-3.386, 2.98, -18.371], [-0.706, 1.073, -18.374], [2.856, 6.142, -18.377], [-6.05, 4.881, -18.376], [-4.273, 7.412, -18.386], [0.186, 8.034, -18.378], [-2.05, 7.723, -17.114], [2.388, 8.381, -17.092], [1.541, 1.384, -17.086], [-1.154, 3.3, -17.074], [5.085, 6.452, -17.058], [3.313, 3.932, -17.022], [0.623, 5.819, -17.016], [-3.827, 5.228, -17.013], [-0.228, 10.234, -17.011], [1.096, 3.512, -15.827], [5.575, 4.228, -15.838], [-1.616, 5.555, -15.829], [2.839, 6.239, -15.81], [-3.404, 2.923, -15.796], [-6.023, 4.904, -15.805], [-0.708, 1.111, -15.795], [0.148, 7.988, -15.797], [-4.25, 7.451, -15.79], [-1.183, 3.364, -14.586], [2.271, 8.368, -14.539], [5.095, 6.385, -14.52], [-2.072, 7.668, -14.479], [1.681, 1.437, -14.416], [-0.177, 10.272, -14.31], [3.374, 4.174, -14.292], [-3.771, 5.293, -14.252], [0.582, 5.559, -14.203], [-1.915, 2.993, -12.106], [1.806, 2.584, -12.016], [-2.05, 8.372, -12.002], [2.113, 8.68, -11.998], [3.882, 4.104, -11.98], [0.175, 4.59, -11.981], [-3.924, 4.579, -11.983], [-0.072, 9.992, -11.974], [5.999, 6.995, -10.177], [2.067, 7.04, -10.066], [3.986, 5.648, -10.138], [-1.965, 6.952, -9.946], [-6.068, 6.886, -9.946], [-0.06, 11.344, -10.026], [0.077, 5.738, -9.956], [-3.984, 5.724, -9.95], [-2.003, 2.8, -8.082], [2.017, 2.856, -8.023], [2.022, 8.549, -8.023], [-2.017, 8.559, -8.001], [4.013, 4.427, -8.06], [0.004, 4.38, -8.006], [-0.01, 10.079, -8.01], [-3.989, 4.379, -7.997], [-4.012, 5.692, -6.018], [2.006, 6.986, -6.018], [-8.024, 5.692, -6.018], [-2.006, 6.986, -6.018], [0.0, 5.692, -6.018], [6.018, 6.986, -6.018], [4.012, 5.692, -6.018], [-6.018, 6.986, -6.018], [2.006, 8.538, -4.012], [-2.006, 8.538, -4.012], [-2.006, 2.846, -4.012], [2.006, 2.846, -4.012], [-4.012, 4.398, -4.012], [0.0, 10.09, -4.012], [0.0, 4.398, -4.012], [4.012, 4.398, -4.012], [-4.012, 5.692, -2.006], [2.006, 6.986, -2.006], [-8.024, 5.692, -2.006], [-2.006, 6.986, -2.006], [0.0, 5.692, -2.006], [6.018, 6.986, -2.006], [4.012, 5.692, -2.006], [-6.018, 6.986, -2.006], [2.006, 8.538, 0.0], [-2.006, 8.538, 0.0], [-2.006, 2.846, 0.0], [2.006, 2.846, 0.0], [-4.012, 4.398, 0.0], [0.0, 10.09, 0.0], [0.0, 4.398, 0.0], [4.012, 4.398, 0.0], [-4.012, 5.692, 2.006], [2.006, 6.986, 2.006], [-8.024, 5.692, 2.006], [-2.006, 6.986, 2.006], [0.0, 5.692, 2.006], [6.018, 6.986, 2.006], [4.012, 5.692, 2.006], [-6.018, 6.986, 2.006], [2.006, 8.538, 4.012], [-2.006, 8.538, 4.012], [-2.006, 2.846, 4.012], [2.006, 2.846, 4.012], [-4.012, 4.398, 4.012], [0.0, 10.09, 4.012], [0.0, 4.398, 4.012], [4.012, 4.398, 4.012], [-4.012, 5.692, 6.018], [2.006, 6.986, 6.018], [-8.024, 5.692, 6.018], [-2.006, 6.986, 6.018], [0.0, 5.692, 6.018], [6.018, 6.986, 6.018], [4.012, 5.692, 6.018], [-6.018, 6.986, 6.018], [-4.012, 4.4, 8.004], [4.01, 4.394, 8.033], [0.017, 10.103, 8.043], [-0.019, 4.418, 8.063], [-1.991, 8.551, 8.018], [1.994, 2.877, 8.003], [-2.003, 2.861, 8.009], [1.998, 8.537, 8.008], [-3.994, 5.754, 9.963], [6.015, 6.911, 9.927], [0.061, 11.45, 10.029], [3.986, 5.707, 10.042], [1.954, 6.938, 9.967], [-5.979, 7.05, 10.021], [-1.979, 7.044, 10.069], [-0.055, 5.642, 10.141], [-4.01, 4.257, 11.79], [-1.973, 8.768, 11.945], [1.884, 8.508, 11.951], [-2.118, 2.516, 12.055], [2.019, 2.844, 12.069], [3.983, 4.52, 12.129], [-0.165, 4.201, 12.139], [0.095, 10.326, 12.135], [-3.803, 5.15, 13.856], [-2.514, 7.078, 13.966], [1.298, 6.599, 13.92], [0.38, 11.049, 14.454], [3.988, 4.817, 14.482], [5.681, 7.339, 14.496], [-0.527, 4.3, 14.495], [2.292, 2.176, 14.518], [-1.224, 8.794, 14.686], [2.996, 9.013, 14.711], [-5.42, 5.717, 15.78], [-0.028, 1.975, 15.828], [-2.706, 3.863, 15.816], [-0.947, 6.453, 15.842], [6.208, 5.179, 15.866], [-3.59, 8.31, 15.853], [1.769, 4.469, 15.865], [3.567, 6.963, 15.938], [0.836, 8.963, 15.975], [-3.167, 6.069, 17.037], [1.283, 6.689, 17.086], [2.204, 2.271, 17.093], [-0.476, 4.215, 17.1], [5.758, 7.381, 17.113], [0.422, 11.16, 17.129], [3.996, 4.774, 17.15], [3.093, 9.211, 17.165], [-1.392, 8.639, 17.178], [-3.615, 8.276, 18.448], [6.207, 5.156, 18.457], [-0.033, 1.981, 18.429], [-0.931, 6.396, 18.442], [0.857, 8.932, 18.476], [-5.381, 5.767, 18.44], [1.746, 4.501, 18.44], [3.537, 7.02, 18.463], [-2.697, 3.885, 18.438], [-3.16, 6.081, 19.733], [-1.38, 8.614, 19.764], [0.411, 11.152, 19.762], [-0.477, 4.185, 19.753], [1.3, 6.715, 19.754], [3.094, 9.249, 19.763], [2.189, 2.286, 19.75], [3.978, 4.808, 19.766], [5.77, 7.354, 19.758], [-3.605, 8.29, 21.046], [6.208, 5.14, 21.05], [-0.032, 1.976, 21.045], [-0.929, 6.4, 21.041], [0.856, 8.932, 21.05], [-5.386, 5.771, 21.045], [1.748, 4.499, 21.044], [3.533, 7.03, 21.044], [-2.704, 3.871, 21.042], [-3.156, 6.081, 22.384], [-1.374, 8.613, 22.39], [0.41, 11.147, 22.388], [-0.48, 4.186, 22.383], [1.302, 6.715, 22.383], [3.088, 9.247, 22.386], [2.193, 2.291, 22.386], [3.977, 4.82, 22.386], [5.763, 7.352, 22.385], [-2.703, 3.87, 23.691], [-0.928, 6.402, 23.66], [0.865, 8.932, 23.689], [-0.034, 1.974, 23.665], [1.744, 4.504, 23.69], [3.534, 7.034, 23.653], [-5.388, 5.772, 23.667], [-3.6, 8.292, 23.678], [6.199, 5.134, 23.686]]}}, {"contact_face": "(110)", "contact_strains_percent": [2.4, 0.8], "area_angstrom2": 91.3, "formula": "Al24In28Mo30P52Si60", "electron_barrier_eV": 1.06, "hole_barrier_eV": 1.17, "interface_energy_J_per_m2": 1.9, "k_mesh": [4, 2, 1], "largest_force_eV_per_angstrom": 0.075, "relaxation_settled": true, "thickest_mixed_layer_angstrom": 0.0, "contact_atoms": 90, "contact_atoms_over_3.6_angstrom_from_the_semiconductors": 60, "structure_from_the_learned_potential": {"lattice_angstrom": [[-8.024, 0.0, 0.0], [-4.012, -11.384, 0.0], [-2.011, 3.384, 40.116]], "species": ["Si", "Si", "Si", "Si", "Si", "Si", "Si", "Si", "Si", "Si", "Mo", "Mo", "Mo", "Mo", "Mo", "Si", "Si", "Mo", "Si", "Si", "Si", "Mo", "Mo", "Mo", "Si", "Si", "Si", "Si", "Mo", "Si", "P", "P", "P", "In", "In", "In", "P", "In", "P", "Al", "Al", "P", "P", "Al", "Al", "P", "In", "In", "In", "In", "P", "P", "P", "P", "Al", "P", "Al", "P", "Al", "P", "Al", "P", "In", "In", "In", "In", "P", "P", "P", "P", "Al", "P", "Al", "P", "Al", "P", "Al", "P", "In", "In", "In", "In", "P", "P", "P", "P", "Al", "P", "Al", "P", "Al", "P", "Al", "P", "In", "In", "In", "In", "P", "P", "P", "P", "Al", "P", "Al", "P", "Al", "P", "Al", "P", "P", "P", "P", "P", "In", "In", "In", "In", "P", "Al", "Al", "P", "Al", "P", "Al", "P", "In", "P", "In", "In", "In", "P", "P", "P", "Si", "Mo", "Si", "Si", "Si", "Si", "Mo", "Mo", "Mo", "Si", "Si", "Si", "Mo", "Si", "Si", "Mo", "Mo", "Mo", "Mo", "Mo", "Si", "Si", "Si", "Si", "Si", "Si", "Si", "Si", "Si", "Si", "Si", "Si", "Si", "Si", "Si", "Mo", "Mo", "Mo", "Mo", "Mo", "Si", "Si", "Si", "Si", "Si", "Si", "Si", "Si", "Si", "Si", "Mo", "Mo", "Mo", "Mo", "Mo", "Si", "Si", "Si", "Si", "Si"], "cartesian_positions_angstrom": [[-10.839, -8.472, -16.695], [-2.807, -3.906, -16.694], [-4.13, -1.589, -16.68], [-6.818, -10.737, -16.68], [-4.115, -6.135, -16.673], [-8.128, -8.426, -16.667], [-8.131, -3.865, -16.657], [-4.126, -10.71, -16.646], [-6.811, -6.171, -16.664], [-6.829, -1.628, -16.648], [-9.483, -6.143, -16.707], [-9.474, -10.713, -16.701], [-5.461, -3.908, -16.678], [-5.491, -8.452, -16.682], [-1.468, -1.609, -16.674], [-10.128, -7.297, -14.586], [-2.128, -2.782, -14.552], [-3.454, -9.54, -14.516], [-4.812, -2.781, -14.505], [-4.811, -7.291, -14.507], [-6.158, -0.399, -14.477], [-7.456, -2.746, -14.468], [-3.527, -0.518, -14.47], [-7.477, -7.28, -14.465], [-6.124, -9.635, -14.447], [-8.808, -9.632, -14.445], [-8.812, -5.051, -14.421], [-6.143, -4.999, -14.404], [-3.457, -5.088, -14.364], [-0.816, -0.431, -14.175], [-8.383, -1.486, -12.149], [-3.802, -6.516, -12.081], [-4.059, -1.151, -12.05], [-5.73, -8.304, -12.016], [-10.136, -8.552, -11.982], [-6.058, -2.769, -11.972], [-7.979, -7.137, -11.961], [-2.418, -3.08, -11.878], [-5.933, -10.068, -10.16], [-8.019, -0.075, -10.118], [-3.982, 0.074, -10.078], [-10.067, -10.132, -10.006], [-6.038, -4.356, -10.016], [-7.981, -5.736, -10.072], [-4.009, -5.607, -9.937], [-1.955, -4.46, -9.869], [-6.014, -8.586, -8.06], [-10.046, -8.533, -8.022], [-6.008, -2.81, -8.002], [-1.986, -2.798, -7.976], [-3.991, -1.248, -8.055], [-8.013, -1.269, -8.042], [-8.009, -7.011, -8.035], [-4.041, -7.001, -8.011], [-8.024, -5.692, -6.018], [-10.03, -10.09, -6.018], [-4.012, -5.692, -6.018], [-6.018, -10.09, -6.018], [-4.012, 0.0, -6.018], [-6.018, -4.398, -6.018], [-8.024, 0.0, -6.018], [-2.006, -4.398, -6.018], [-10.03, -8.538, -4.012], [-6.018, -8.538, -4.012], [-6.018, -2.846, -4.012], [-2.006, -2.846, -4.012], [-8.024, -6.986, -4.012], [-4.012, -6.986, -4.012], [-4.012, -1.294, -4.012], [-8.024, -1.294, -4.012], [-8.024, -5.692, -2.006], [-10.03, -10.09, -2.006], [-4.012, -5.692, -2.006], [-6.018, -10.09, -2.006], [-4.012, 0.0, -2.006], [-6.018, -4.398, -2.006], [-8.024, 0.0, -2.006], [-2.006, -4.398, -2.006], [-10.03, -8.538, 0.0], [-6.018, -8.538, 0.0], [-6.018, -2.846, 0.0], [-2.006, -2.846, 0.0], [-8.024, -6.986, 0.0], [-4.012, -6.986, 0.0], [-4.012, -1.294, 0.0], [-8.024, -1.294, 0.0], [-8.024, -5.692, 2.006], [-10.03, -10.09, 2.006], [-4.012, -5.692, 2.006], [-6.018, -10.09, 2.006], [-4.012, 0.0, 2.006], [-6.018, -4.398, 2.006], [-8.024, 0.0, 2.006], [-2.006, -4.398, 2.006], [-10.03, -8.538, 4.012], [-6.018, -8.538, 4.012], [-6.018, -2.846, 4.012], [-2.006, -2.846, 4.012], [-8.024, -6.986, 4.012], [-4.012, -6.986, 4.012], [-4.012, -1.294, 4.012], [-8.024, -1.294, 4.012], [-8.024, -5.692, 6.018], [-10.03, -10.09, 6.018], [-4.012, -5.692, 6.018], [-6.018, -10.09, 6.018], [-4.012, 0.0, 6.018], [-6.018, -4.398, 6.018], [-8.024, 0.0, 6.018], [-2.006, -4.398, 6.018], [-8.062, -7.008, 8.006], [-4.004, -7.017, 8.033], [-4.013, -1.269, 8.044], [-8.013, -1.25, 8.054], [-6.008, -2.8, 7.977], [-2.008, -2.81, 8.003], [-6.042, -8.539, 8.025], [-10.034, -8.594, 8.063], [-5.984, -4.468, 9.863], [-8.037, -5.615, 9.93], [-3.987, -5.742, 10.068], [-2.042, -4.365, 10.008], [-8.008, 0.066, 10.078], [-6.07, -10.143, 10.006], [-4.022, -0.084, 10.125], [-9.96, -10.074, 10.164], [-6.443, -3.098, 11.878], [-4.012, -7.134, 11.966], [-2.056, -2.784, 11.967], [-6.164, -8.571, 11.983], [-9.786, -8.289, 12.003], [-8.081, -1.166, 12.044], [-7.839, -6.526, 12.071], [-4.38, -1.507, 12.151], [-4.825, -0.451, 14.181], [-7.469, -5.114, 14.357], [-2.133, -5.026, 14.404], [-4.798, -5.074, 14.417], [-4.794, -9.658, 14.442], [-10.134, -9.656, 14.437], [-3.461, -7.307, 14.459], [-7.539, -0.542, 14.464], [-3.443, -2.77, 14.463], [-2.144, -0.427, 14.477], [-8.818, -7.327, 14.498], [-8.823, -2.809, 14.5], [-7.458, -9.564, 14.518], [-6.144, -2.809, 14.546], [-6.115, -7.331, 14.586], [-5.481, -1.636, 16.666], [-9.504, -8.48, 16.677], [-9.474, -3.936, 16.674], [-5.474, -6.171, 16.701], [-5.464, -10.741, 16.699], [-2.819, -1.656, 16.644], [-2.801, -6.2, 16.661], [-8.138, -10.737, 16.647], [-4.117, -8.453, 16.662], [-4.119, -3.893, 16.652], [-8.129, -6.164, 16.665], [-10.832, -10.764, 16.673], [-8.142, -1.616, 16.674], [-6.821, -3.935, 16.688], [-6.829, -8.5, 16.698], [-6.126, -2.747, 18.916], [-2.12, -5.035, 18.936], [-10.145, -9.589, 18.932], [-6.129, -7.309, 18.935], [-2.122, -0.482, 18.927], [-7.483, -5.055, 18.93], [-3.472, -7.328, 18.932], [-7.483, -0.503, 18.935], [-7.484, -9.609, 18.932], [-3.467, -2.776, 18.921], [-4.815, -0.511, 18.926], [-8.829, -2.793, 18.931], [-8.831, -7.346, 18.931], [-4.812, -5.064, 18.938], [-4.816, -9.622, 18.935], [-8.14, -1.622, 21.177], [-4.122, -3.892, 21.175], [-4.129, -8.453, 21.183], [-8.139, -6.174, 21.18], [-8.134, -10.718, 21.192], [-1.466, -3.914, 21.18], [-5.48, -6.193, 21.185], [-5.475, -10.747, 21.188], [-9.489, -8.474, 21.177], [-5.478, -1.641, 21.178], [-10.837, -10.764, 21.182], [-2.807, -1.65, 21.172], [-2.812, -6.209, 21.18], [-6.824, -3.93, 21.178], [-6.824, -8.484, 21.188]]}, "structure_relaxed_in_r2scan": {"lattice_angstrom": [[-8.024, 0.0, 0.0], [-4.012, -11.384, 0.0], [-2.029, 3.374, 40.094]], "species": ["Si", "Si", "Si", "Si", "Si", "Si", "Si", "Si", "Si", "Si", "Mo", "Mo", "Mo", "Mo", "Mo", "Si", "Si", "Mo", "Si", "Si", "Si", "Mo", "Mo", "Mo", "Si", "Si", "Si", "Si", "Mo", "Si", "P", "P", "P", "In", "In", "In", "P", "In", "P", "Al", "Al", "P", "P", "Al", "Al", "P", "In", "In", "In", "In", "P", "P", "P", "P", "Al", "P", "Al", "P", "Al", "P", "Al", "P", "In", "In", "In", "In", "P", "P", "P", "P", "Al", "P", "Al", "P", "Al", "P", "Al", "P", "In", "In", "In", "In", "P", "P", "P", "P", "Al", "P", "Al", "P", "Al", "P", "Al", "P", "In", "In", "In", "In", "P", "P", "P", "P", "Al", "P", "Al", "P", "Al", "P", "Al", "P", "P", "P", "P", "P", "In", "In", "In", "In", "P", "Al", "Al", "P", "Al", "P", "Al", "P", "In", "P", "In", "In", "In", "P", "P", "P", "Si", "Mo", "Si", "Si", "Si", "Si", "Mo", "Mo", "Mo", "Si", "Si", "Si", "Mo", "Si", "Si", "Mo", "Mo", "Mo", "Mo", "Mo", "Si", "Si", "Si", "Si", "Si", "Si", "Si", "Si", "Si", "Si", "Si", "Si", "Si", "Si", "Si", "Mo", "Mo", "Mo", "Mo", "Mo", "Si", "Si", "Si", "Si", "Si", "Si", "Si", "Si", "Si", "Si", "Mo", "Mo", "Mo", "Mo", "Mo", "Si", "Si", "Si", "Si", "Si"], "cartesian_positions_angstrom": [[-10.814, -8.43, -16.673], [-2.767, -3.865, -16.672], [-4.106, -1.539, -16.674], [-6.791, -10.701, -16.673], [-4.076, -6.088, -16.654], [-8.098, -8.378, -16.644], [-8.093, -3.821, -16.651], [-4.083, -10.673, -16.646], [-6.783, -6.129, -16.645], [-6.801, -1.582, -16.647], [-9.45, -6.101, -16.684], [-9.451, -10.668, -16.703], [-5.417, -3.866, -16.676], [-5.455, -8.404, -16.654], [-1.429, -1.553, -16.676], [-10.093, -7.267, -14.547], [-2.107, -2.702, -14.541], [-3.426, -9.508, -14.491], [-4.802, -2.706, -14.483], [-4.768, -7.2, -14.452], [-6.133, -0.389, -14.466], [-7.425, -2.704, -14.478], [-3.506, -0.462, -14.493], [-7.45, -7.234, -14.451], [-6.088, -9.637, -14.456], [-8.798, -9.585, -14.452], [-8.764, -4.964, -14.402], [-6.109, -4.954, -14.414], [-3.398, -4.998, -14.337], [-0.787, -0.379, -14.136], [-8.476, -1.57, -12.176], [-3.767, -6.494, -12.119], [-4.081, -1.159, -12.06], [-5.718, -8.371, -12.074], [-10.197, -8.659, -11.978], [-6.107, -2.722, -11.944], [-8.048, -7.18, -11.987], [-2.561, -3.217, -11.928], [-5.958, -10.071, -10.153], [-8.056, -0.124, -10.131], [-4.006, 0.047, -10.073], [-10.104, -10.175, -9.984], [-6.052, -4.376, -10.035], [-7.994, -5.775, -10.067], [-4.019, -5.618, -9.933], [-1.962, -4.479, -9.865], [-6.02, -8.592, -8.062], [-10.058, -8.544, -8.03], [-6.026, -2.826, -8.017], [-2.006, -2.81, -7.984], [-4.008, -1.263, -8.047], [-8.034, -1.286, -8.04], [-8.018, -7.029, -8.028], [-4.05, -7.009, -8.009], [-8.024, -5.692, -6.018], [-10.03, -10.09, -6.018], [-4.012, -5.692, -6.018], [-6.018, -10.09, -6.018], [-4.012, 0.0, -6.018], [-6.018, -4.398, -6.018], [-8.024, 0.0, -6.018], [-2.006, -4.398, -6.018], [-10.03, -8.538, -4.012], [-6.018, -8.538, -4.012], [-6.018, -2.846, -4.012], [-2.006, -2.846, -4.012], [-8.024, -6.986, -4.012], [-4.012, -6.986, -4.012], [-4.012, -1.294, -4.012], [-8.024, -1.294, -4.012], [-8.024, -5.692, -2.006], [-10.03, -10.09, -2.006], [-4.012, -5.692, -2.006], [-6.018, -10.09, -2.006], [-4.012, 0.0, -2.006], [-6.018, -4.398, -2.006], [-8.024, 0.0, -2.006], [-2.006, -4.398, -2.006], [-10.03, -8.538, 0.0], [-6.018, -8.538, 0.0], [-6.018, -2.846, 0.0], [-2.006, -2.846, 0.0], [-8.024, -6.986, 0.0], [-4.012, -6.986, 0.0], [-4.012, -1.294, 0.0], [-8.024, -1.294, 0.0], [-8.024, -5.692, 2.006], [-10.03, -10.09, 2.006], [-4.012, -5.692, 2.006], [-6.018, -10.09, 2.006], [-4.012, 0.0, 2.006], [-6.018, -4.398, 2.006], [-8.024, 0.0, 2.006], [-2.006, -4.398, 2.006], [-10.03, -8.538, 4.012], [-6.018, -8.538, 4.012], [-6.018, -2.846, 4.012], [-2.006, -2.846, 4.012], [-8.024, -6.986, 4.012], [-4.012, -6.986, 4.012], [-4.012, -1.294, 4.012], [-8.024, -1.294, 4.012], [-8.024, -5.692, 6.018], [-10.03, -10.09, 6.018], [-4.012, -5.692, 6.018], [-6.018, -10.09, 6.018], [-4.012, 0.0, 6.018], [-6.018, -4.398, 6.018], [-8.024, 0.0, 6.018], [-2.006, -4.398, 6.018], [-8.069, -7.015, 8.006], [-4.013, -7.034, 8.027], [-4.03, -1.29, 8.038], [-8.028, -1.266, 8.046], [-6.026, -2.813, 7.985], [-2.021, -2.827, 8.016], [-6.053, -8.549, 8.032], [-10.04, -8.596, 8.063], [-5.989, -4.487, 9.861], [-8.045, -5.627, 9.928], [-3.996, -5.782, 10.067], [-2.054, -4.384, 10.028], [-8.031, 0.038, 10.074], [-6.105, -10.184, 9.984], [-4.057, -0.134, 10.13], [-9.982, -10.082, 10.151], [-6.595, -3.234, 11.925], [-4.058, -7.189, 11.983], [-2.117, -2.737, 11.94], [-6.209, -8.665, 11.975], [-9.756, -8.379, 12.066], [-8.115, -1.175, 12.057], [-7.804, -6.509, 12.111], [-4.487, -1.588, 12.174], [-4.819, -0.409, 14.138], [-7.432, -5.032, 14.333], [-2.117, -4.987, 14.412], [-4.773, -4.999, 14.399], [-4.804, -9.617, 14.451], [-10.122, -9.666, 14.448], [-3.456, -7.268, 14.45], [-7.537, -0.496, 14.493], [-3.434, -2.738, 14.474], [-2.14, -0.421, 14.463], [-8.801, -7.236, 14.452], [-8.835, -2.742, 14.482], [-7.453, -9.542, 14.489], [-6.141, -2.738, 14.54], [-6.102, -7.301, 14.545], [-5.461, -1.59, 16.676], [-9.486, -8.441, 16.651], [-9.45, -3.902, 16.674], [-5.458, -6.138, 16.682], [-5.46, -10.704, 16.701], [-2.809, -1.619, 16.644], [-2.792, -6.165, 16.643], [-8.115, -10.71, 16.644], [-4.106, -8.414, 16.643], [-4.102, -3.858, 16.648], [-8.108, -6.124, 16.653], [-10.822, -10.737, 16.67], [-8.138, -1.576, 16.671], [-6.8, -3.903, 16.671], [-6.822, -8.466, 16.672], [-6.112, -2.72, 18.908], [-2.104, -5.005, 18.922], [-10.13, -9.554, 18.909], [-6.114, -7.278, 18.919], [-2.108, -0.451, 18.917], [-7.464, -5.018, 18.918], [-3.452, -7.293, 18.918], [-7.468, -0.468, 18.929], [-7.47, -9.57, 18.921], [-3.448, -2.745, 18.919], [-4.804, -0.481, 18.925], [-8.813, -2.76, 18.924], [-8.814, -7.312, 18.914], [-4.798, -5.034, 18.93], [-4.801, -9.586, 18.924], [-8.124, -1.592, 21.172], [-4.107, -3.864, 21.174], [-4.114, -8.42, 21.171], [-8.124, -6.141, 21.181], [-8.121, -10.69, 21.185], [-1.446, -3.882, 21.173], [-5.467, -6.154, 21.171], [-5.456, -10.714, 21.174], [-9.473, -8.438, 21.162], [-5.458, -1.606, 21.173], [-10.82, -10.728, 21.169], [-2.792, -1.621, 21.163], [-2.795, -6.174, 21.168], [-6.809, -3.897, 21.176], [-6.812, -8.452, 21.169]]}}, {"contact_face": "(110)", "contact_strains_percent": [2.6, 0.6], "area_angstrom2": 91.3, "formula": "Al24In28Mo30P52Si60", "electron_barrier_eV": 0.76, "hole_barrier_eV": 1.47, "interface_energy_J_per_m2": 1.76, "k_mesh": [4, 2, 1], "largest_force_eV_per_angstrom": 0.058, "relaxation_settled": true, "thickest_mixed_layer_angstrom": 0.0, "contact_atoms": 90, "contact_atoms_over_3.6_angstrom_from_the_semiconductors": 60, "structure_from_the_learned_potential": {"lattice_angstrom": [[-8.024, 0.0, 0.0], [-4.012, -11.384, 0.0], [-0.019, 4.523, 40.037]], "species": ["Si", "Si", "Si", "Si", "Si", "Si", "Mo", "Si", "Si", "Si", "Si", "Mo", "Mo", "Mo", "Mo", "Si", "Si", "Si", "Si", "Mo", "Mo", "Si", "Mo", "Mo", "Si", "Si", "Si", "Si", "Mo", "Si", "P", "P", "In", "In", "P", "P", "In", "In", "P", "Al", "Al", "P", "Al", "P", "P", "Al", "In", "In", "P", "In", "In", "P", "P", "P", "Al", "P", "Al", "P", "Al", "P", "Al", "P", "In", "In", "In", "In", "P", "P", "P", "P", "Al", "P", "Al", "P", "Al", "P", "Al", "P", "In", "In", "In", "In", "P", "P", "P", "P", "Al", "P", "Al", "P", "Al", "P", "Al", "P", "In", "In", "In", "In", "P", "P", "P", "P", "Al", "P", "Al", "P", "Al", "P", "Al", "P", "P", "P", "P", "In", "In", "P", "In", "In", "Al", "P", "P", "Al", "Al", "P", "Al", "P", "In", "In", "P", "P", "In", "In", "P", "P", "Si", "Mo", "Si", "Si", "Si", "Si", "Mo", "Mo", "Mo", "Si", "Mo", "Si", "Si", "Si", "Si", "Mo", "Mo", "Mo", "Mo", "Si", "Si", "Si", "Si", "Mo", "Si", "Si", "Si", "Si", "Si", "Si", "Mo", "Mo", "Mo", "Mo", "Mo", "Si", "Si", "Si", "Si", "Si", "Si", "Si", "Si", "Si", "Si", "Mo", "Mo", "Mo", "Mo", "Mo", "Si", "Si", "Si", "Si", "Si", "Si", "Si", "Si", "Si", "Si"], "cartesian_positions_angstrom": [[-9.869, -6.53, -16.684], [-7.248, -6.531, -16.679], [-7.275, -1.974, -16.671], [-1.855, -1.973, -16.664], [-3.251, -8.829, -16.656], [-5.838, -8.82, -16.622], [-4.552, -1.972, -16.673], [-5.865, -4.257, -16.61], [-3.234, -4.253, -16.61], [-7.25, -11.087, -16.606], [-9.889, -11.091, -16.592], [-8.57, -8.825, -16.651], [-8.566, -4.257, -16.652], [-4.553, -11.084, -16.646], [-4.524, -6.533, -16.61], [-5.908, -1.967, -14.576], [-9.946, -8.785, -14.535], [-3.213, -2.007, -14.508], [-7.213, -8.83, -14.496], [-8.505, -6.551, -14.469], [-8.572, -1.986, -14.465], [-5.945, -6.486, -14.467], [-4.578, -4.248, -14.428], [-4.566, -8.782, -14.41], [-5.84, -11.078, -14.41], [-3.063, -6.498, -14.411], [-7.271, -4.271, -14.386], [-1.806, -4.291, -14.351], [-8.529, -11.122, -14.331], [-11.306, -11.106, -14.085], [-4.408, -6.338, -12.631], [-7.652, -1.141, -12.101], [-9.318, -9.366, -12.05], [-5.6, -2.83, -11.993], [-8.098, -7.126, -12.014], [-3.922, -0.889, -12.011], [-1.881, -2.469, -11.968], [-5.942, -8.644, -11.952], [-2.023, -4.337, -10.218], [-4.06, -5.6, -10.191], [-8.084, -5.73, -10.132], [-6.084, -4.394, -10.065], [-8.034, -0.051, -9.99], [-5.96, -10.084, -9.882], [-10.049, -10.183, -9.831], [-3.971, 0.022, -9.853], [-2.003, -2.928, -8.057], [-6.03, -2.872, -8.023], [-3.982, -6.895, -8.13], [-10.026, -8.469, -7.987], [-5.979, -8.454, -7.964], [-8.016, -6.937, -8.052], [-8.045, -1.353, -8.007], [-3.988, -1.375, -7.966], [-8.024, -5.692, -6.018], [-10.03, -10.09, -6.018], [-4.012, -5.692, -6.018], [-6.018, -10.09, -6.018], [-4.012, 0.0, -6.018], [-6.018, -4.398, -6.018], [-8.024, 0.0, -6.018], [-2.006, -4.398, -6.018], [-10.03, -8.538, -4.012], [-6.018, -8.538, -4.012], [-6.018, -2.846, -4.012], [-2.006, -2.846, -4.012], [-8.024, -6.986, -4.012], [-4.012, -6.986, -4.012], [-4.012, -1.294, -4.012], [-8.024, -1.294, -4.012], [-8.024, -5.692, -2.006], [-10.03, -10.09, -2.006], [-4.012, -5.692, -2.006], [-6.018, -10.09, -2.006], [-4.012, 0.0, -2.006], [-6.018, -4.398, -2.006], [-8.024, 0.0, -2.006], [-2.006, -4.398, -2.006], [-10.03, -8.538, 0.0], [-6.018, -8.538, 0.0], [-6.018, -2.846, 0.0], [-2.006, -2.846, 0.0], [-8.024, -6.986, 0.0], [-4.012, -6.986, 0.0], [-4.012, -1.294, 0.0], [-8.024, -1.294, 0.0], [-8.024, -5.692, 2.006], [-10.03, -10.09, 2.006], [-4.012, -5.692, 2.006], [-6.018, -10.09, 2.006], [-4.012, 0.0, 2.006], [-6.018, -4.398, 2.006], [-8.024, 0.0, 2.006], [-2.006, -4.398, 2.006], [-10.03, -8.538, 4.012], [-6.018, -8.538, 4.012], [-6.018, -2.846, 4.012], [-2.006, -2.846, 4.012], [-8.024, -6.986, 4.012], [-4.012, -6.986, 4.012], [-4.012, -1.294, 4.012], [-8.024, -1.294, 4.012], [-8.024, -5.692, 6.018], [-10.03, -10.09, 6.018], [-4.012, -5.692, 6.018], [-6.018, -10.09, 6.018], [-4.012, 0.0, 6.018], [-6.018, -4.398, 6.018], [-8.024, 0.0, 6.018], [-2.006, -4.398, 6.018], [-8.009, -1.379, 7.962], [-4.042, -1.356, 8.007], [-4.013, -6.941, 8.051], [-9.998, -8.457, 7.966], [-6.024, -8.472, 7.988], [-8.002, -6.898, 8.127], [-2.027, -2.875, 8.024], [-6.023, -2.931, 8.058], [-8.002, 0.017, 9.85], [-6.056, -10.188, 9.831], [-9.988, -10.091, 9.884], [-4.037, -0.058, 9.995], [-4.085, -5.735, 10.129], [-2.082, -4.405, 10.058], [-8.081, -5.611, 10.193], [-6.048, -4.344, 10.214], [-9.974, -8.642, 11.947], [-5.909, -2.475, 11.961], [-7.951, -0.9, 12.004], [-4.11, -7.132, 12.011], [-1.599, -2.852, 11.992], [-5.309, -9.385, 12.05], [-3.654, -1.157, 12.107], [-8.436, -6.349, 12.629], [-7.314, -11.124, 14.086], [-4.54, -11.148, 14.33], [-5.84, -4.313, 14.349], [-3.281, -4.295, 14.384], [-7.096, -6.523, 14.412], [-9.878, -11.102, 14.413], [-8.606, -8.804, 14.409], [-8.612, -4.274, 14.424], [-4.585, -2.011, 14.463], [-9.982, -6.512, 14.476], [-4.517, -6.573, 14.47], [-11.248, -8.857, 14.493], [-7.245, -2.037, 14.509], [-5.968, -8.812, 14.535], [-1.924, -1.994, 14.576], [-8.557, -6.562, 16.613], [-8.586, -11.112, 16.646], [-4.577, -4.285, 16.654], [-4.581, -8.853, 16.649], [-5.897, -11.118, 16.596], [-7.268, -4.282, 16.608], [-11.285, -11.115, 16.609], [-1.874, -4.285, 16.61], [-8.586, -2.001, 16.671], [-9.872, -8.846, 16.621], [-7.288, -8.855, 16.655], [-5.887, -2.0, 16.665], [-3.286, -2.0, 16.671], [-3.26, -6.558, 16.685], [-5.879, -6.557, 16.689], [-8.581, -8.836, 18.889], [-4.565, -6.57, 18.903], [-8.581, -4.289, 18.887], [-4.57, -2.013, 18.904], [-4.572, -11.118, 18.884], [-5.883, -8.845, 18.894], [-9.885, -6.561, 18.9], [-5.884, -4.288, 18.894], [-1.872, -2.009, 18.901], [-9.886, -11.116, 18.879], [-3.251, -8.845, 18.894], [-7.271, -6.56, 18.906], [-3.254, -4.287, 18.895], [-7.267, -2.006, 18.905], [-7.268, -11.117, 18.893], [-8.581, -11.12, 21.146], [-4.57, -8.844, 21.134], [-8.582, -6.564, 21.152], [-4.568, -4.284, 21.146], [-8.576, -2.017, 21.14], [-5.883, -11.118, 21.137], [-9.893, -8.842, 21.132], [-5.876, -6.564, 21.166], [-1.867, -4.292, 21.133], [-5.874, -2.009, 21.149], [-11.276, -11.116, 21.134], [-7.269, -8.839, 21.129], [-3.25, -6.565, 21.152], [-7.263, -4.292, 21.134], [-3.259, -2.008, 21.144]]}, "structure_relaxed_in_r2scan": {"lattice_angstrom": [[-8.024, 0.0, 0.0], [-4.012, -11.384, 0.0], [-0.005, 4.525, 40.038]], "species": ["Si", "Si", "Si", "Si", "Si", "Si", "Mo", "Si", "Si", "Si", "Si", "Mo", "Mo", "Mo", "Mo", "Si", "Si", "Si", "Si", "Mo", "Mo", "Si", "Mo", "Mo", "Si", "Si", "Si", "Si", "Mo", "Si", "P", "P", "In", "In", "P", "P", "In", "In", "P", "Al", "Al", "P", "Al", "P", "P", "Al", "In", "In", "P", "In", "In", "P", "P", "P", "Al", "P", "Al", "P", "Al", "P", "Al", "P", "In", "In", "In", "In", "P", "P", "P", "P", "Al", "P", "Al", "P", "Al", "P", "Al", "P", "In", "In", "In", "In", "P", "P", "P", "P", "Al", "P", "Al", "P", "Al", "P", "Al", "P", "In", "In", "In", "In", "P", "P", "P", "P", "Al", "P", "Al", "P", "Al", "P", "Al", "P", "P", "P", "P", "In", "In", "P", "In", "In", "Al", "P", "P", "Al", "Al", "P", "Al", "P", "In", "In", "P", "P", "In", "In", "P", "P", "Si", "Mo", "Si", "Si", "Si", "Si", "Mo", "Mo", "Mo", "Si", "Mo", "Si", "Si", "Si", "Si", "Mo", "Mo", "Mo", "Mo", "Si", "Si", "Si", "Si", "Mo", "Si", "Si", "Si", "Si", "Si", "Si", "Mo", "Mo", "Mo", "Mo", "Mo", "Si", "Si", "Si", "Si", "Si", "Si", "Si", "Si", "Si", "Si", "Mo", "Mo", "Mo", "Mo", "Mo", "Si", "Si", "Si", "Si", "Si", "Si", "Si", "Si", "Si", "Si"], "cartesian_positions_angstrom": [[-9.894, -6.515, -16.673], [-7.277, -6.511, -16.662], [-7.304, -1.969, -16.665], [-1.894, -1.966, -16.664], [-3.274, -8.827, -16.645], [-5.866, -8.805, -16.598], [-4.58, -1.944, -16.68], [-5.894, -4.231, -16.608], [-3.264, -4.224, -16.619], [-7.279, -11.06, -16.608], [-9.908, -11.08, -16.586], [-8.596, -8.81, -16.645], [-8.604, -4.236, -16.663], [-4.58, -11.082, -16.64], [-4.558, -6.523, -16.586], [-5.95, -1.949, -14.566], [-9.965, -8.765, -14.519], [-3.254, -1.996, -14.466], [-7.243, -8.8, -14.459], [-8.55, -6.529, -14.486], [-8.61, -1.994, -14.456], [-6.004, -6.452, -14.436], [-4.607, -4.202, -14.438], [-4.586, -8.79, -14.384], [-5.866, -11.067, -14.416], [-3.085, -6.446, -14.411], [-7.303, -4.232, -14.394], [-1.844, -4.255, -14.391], [-8.546, -11.082, -14.351], [-11.308, -11.059, -14.064], [-4.477, -6.386, -12.646], [-7.549, -1.112, -12.19], [-9.275, -9.41, -12.042], [-5.48, -2.844, -12.009], [-8.109, -7.155, -12.019], [-3.867, -0.851, -12.007], [-1.819, -2.451, -11.963], [-5.918, -8.77, -11.955], [-2.022, -4.342, -10.23], [-4.08, -5.606, -10.206], [-8.068, -5.738, -10.145], [-6.086, -4.372, -10.072], [-8.009, -0.096, -10.02], [-5.936, -10.117, -9.851], [-10.036, -10.209, -9.827], [-3.95, 0.01, -9.834], [-1.992, -2.942, -8.073], [-6.023, -2.875, -8.03], [-3.98, -6.89, -8.126], [-10.025, -8.472, -8.003], [-5.97, -8.448, -7.969], [-8.015, -6.94, -8.049], [-8.039, -1.363, -8.005], [-3.98, -1.388, -7.95], [-8.024, -5.692, -6.018], [-10.03, -10.09, -6.018], [-4.012, -5.692, -6.018], [-6.018, -10.09, -6.018], [-4.012, 0.0, -6.018], [-6.018, -4.398, -6.018], [-8.024, 0.0, -6.018], [-2.006, -4.398, -6.018], [-10.03, -8.538, -4.012], [-6.018, -8.538, -4.012], [-6.018, -2.846, -4.012], [-2.006, -2.846, -4.012], [-8.024, -6.986, -4.012], [-4.012, -6.986, -4.012], [-4.012, -1.294, -4.012], [-8.024, -1.294, -4.012], [-8.024, -5.692, -2.006], [-10.03, -10.09, -2.006], [-4.012, -5.692, -2.006], [-6.018, -10.09, -2.006], [-4.012, 0.0, -2.006], [-6.018, -4.398, -2.006], [-8.024, 0.0, -2.006], [-2.006, -4.398, -2.006], [-10.03, -8.538, 0.0], [-6.018, -8.538, 0.0], [-6.018, -2.846, 0.0], [-2.006, -2.846, 0.0], [-8.024, -6.986, 0.0], [-4.012, -6.986, 0.0], [-4.012, -1.294, 0.0], [-8.024, -1.294, 0.0], [-8.024, -5.692, 2.006], [-10.03, -10.09, 2.006], [-4.012, -5.692, 2.006], [-6.018, -10.09, 2.006], [-4.012, 0.0, 2.006], [-6.018, -4.398, 2.006], [-8.024, 0.0, 2.006], [-2.006, -4.398, 2.006], [-10.03, -8.538, 4.012], [-6.018, -8.538, 4.012], [-6.018, -2.846, 4.012], [-2.006, -2.846, 4.012], [-8.024, -6.986, 4.012], [-4.012, -6.986, 4.012], [-4.012, -1.294, 4.012], [-8.024, -1.294, 4.012], [-8.024, -5.692, 6.018], [-10.03, -10.09, 6.018], [-4.012, -5.692, 6.018], [-6.018, -10.09, 6.018], [-4.012, 0.0, 6.018], [-6.018, -4.398, 6.018], [-8.024, 0.0, 6.018], [-2.006, -4.398, 6.018], [-7.994, -1.391, 7.949], [-4.029, -1.366, 8.005], [-4.005, -6.944, 8.048], [-9.984, -8.452, 7.97], [-6.016, -8.476, 8.005], [-7.994, -6.894, 8.124], [-2.014, -2.878, 8.032], [-6.007, -2.945, 8.074], [-7.968, 0.004, 9.833], [-6.03, -10.215, 9.828], [-9.952, -10.124, 9.851], [-4.002, -0.103, 10.022], [-4.061, -5.746, 10.145], [-2.078, -4.381, 10.07], [-8.094, -5.614, 10.205], [-6.038, -4.351, 10.228], [-9.934, -8.776, 11.953], [-5.837, -2.461, 11.96], [-7.884, -0.864, 12.004], [-4.1, -7.167, 12.017], [-1.47, -2.859, 12.008], [-5.263, -9.422, 12.044], [-3.541, -1.128, 12.19], [-8.492, -6.402, 12.644], [-7.302, -11.08, 14.066], [-4.54, -11.105, 14.351], [-5.861, -4.279, 14.39], [-3.297, -4.256, 14.393], [-7.103, -6.47, 14.412], [-9.884, -11.09, 14.414], [-8.606, -8.814, 14.385], [-8.626, -4.226, 14.437], [-4.604, -2.018, 14.454], [-10.021, -6.477, 14.438], [-4.544, -6.553, 14.488], [-11.26, -8.823, 14.457], [-7.272, -2.02, 14.466], [-5.961, -8.789, 14.52], [-1.944, -1.972, 14.564], [-8.576, -6.548, 16.588], [-8.597, -11.109, 16.639], [-4.597, -4.261, 16.662], [-4.59, -8.835, 16.644], [-5.902, -11.106, 16.586], [-7.282, -4.251, 16.617], [-11.296, -11.087, 16.606], [-1.888, -4.257, 16.606], [-8.598, -1.971, 16.679], [-9.884, -8.83, 16.597], [-7.293, -8.851, 16.646], [-5.91, -1.992, 16.661], [-3.298, -1.994, 16.664], [-3.27, -6.537, 16.664], [-5.888, -6.541, 16.676], [-8.594, -8.815, 18.88], [-4.574, -6.546, 18.9], [-8.593, -4.275, 18.887], [-4.582, -1.997, 18.907], [-4.579, -11.093, 18.892], [-5.891, -8.826, 18.888], [-9.896, -6.542, 18.891], [-5.9, -4.272, 18.9], [-1.882, -1.988, 18.897], [-9.9, -11.102, 18.869], [-3.26, -8.827, 18.895], [-7.282, -6.544, 18.901], [-3.266, -4.269, 18.9], [-7.28, -1.988, 18.908], [-7.282, -11.102, 18.892], [-8.594, -11.106, 21.148], [-4.582, -8.824, 21.132], [-8.591, -6.54, 21.143], [-4.58, -4.262, 21.157], [-8.587, -1.998, 21.143], [-5.899, -11.1, 21.134], [-9.904, -8.819, 21.138], [-5.889, -6.55, 21.172], [-1.878, -4.274, 21.144], [-5.886, -1.99, 21.155], [-11.289, -11.098, 21.133], [-7.283, -8.819, 21.124], [-3.264, -6.549, 21.147], [-7.276, -4.274, 21.139], [-3.27, -1.993, 21.149]]}}, {"contact_face": "(001)", "contact_strains_percent": [2.5, -3.5], "area_angstrom2": 91.3, "formula": "Al28In28Mo36P58Si63", "electron_barrier_eV": 1.19, "hole_barrier_eV": 1.05, "interface_energy_J_per_m2": 1.97, "k_mesh": [4, 2, 1], "largest_force_eV_per_angstrom": 0.091, "relaxation_settled": true, "thickest_mixed_layer_angstrom": 0.3, "contact_atoms": 99, "contact_atoms_over_3.6_angstrom_from_the_semiconductors": 66, "structure_from_the_learned_potential": {"lattice_angstrom": [[4.012, 5.692, 0.0], [-12.035, 5.692, 0.0], [5.6, -2.074, 43.146]], "species": ["Si", "Si", "Si", "Si", "Si", "Si", "Si", "Si", "Si", "Si", "Si", "Si", "Si", "Si", "Si", "Si", "Si", "Si", "Mo", "Mo", "Mo", "Mo", "Mo", "Mo", "Mo", "Mo", "Mo", "P", "P", "Si", "P", "P", "Al", "Al", "Al", "P", "Al", "In", "In", "P", "In", "P", "P", "In", "P", "P", "P", "P", "Al", "Al", "Al", "P", "Al", "In", "In", "In", "In", "P", "P", "P", "P", "Al", "P", "Al", "P", "Al", "P", "Al", "P", "In", "In", "In", "In", "P", "P", "P", "P", "Al", "P", "Al", "P", "Al", "P", "Al", "P", "In", "In", "In", "In", "P", "P", "P", "P", "Al", "P", "Al", "P", "Al", "P", "Al", "P", "In", "In", "In", "In", "P", "P", "P", "P", "Al", "P", "Al", "P", "Al", "P", "Al", "P", "P", "P", "P", "P", "In", "In", "In", "In", "Al", "Al", "Al", "P", "P", "Al", "P", "P", "P", "In", "P", "P", "P", "In", "In", "In", "Si", "Si", "Si", "Si", "Si", "Si", "Si", "Si", "P", "Mo", "Mo", "Mo", "Mo", "Mo", "Mo", "Mo", "Mo", "Mo", "Si", "Si", "Si", "Si", "Si", "Si", "Si", "Si", "Si", "Si", "Si", "Si", "Si", "Si", "Si", "Si", "Si", "Si", "Mo", "Mo", "Mo", "Mo", "Mo", "Mo", "Mo", "Mo", "Mo", "Si", "Si", "Si", "Si", "Si", "Si", "Si", "Si", "Si", "Si", "Si", "Si", "Si", "Si", "Si", "Si", "Si", "Si", "Mo", "Mo", "Mo", "Mo", "Mo", "Mo", "Mo", "Mo", "Mo"], "cartesian_positions_angstrom": [[-3.945, 4.354, -18.528], [-0.374, 6.889, -18.524], [-0.799, 3.745, -18.522], [-10.173, 5.632, -18.512], [2.752, 6.256, -18.516], [-7.059, 5.001, -18.497], [-9.724, 8.822, -18.512], [-6.599, 8.192, -18.498], [-3.514, 7.539, -18.492], [-2.58, 2.441, -17.268], [-2.176, 5.636, -17.239], [0.527, 1.846, -17.239], [-8.388, 6.927, -17.23], [-5.752, 3.089, -17.192], [-5.276, 6.265, -17.151], [-7.941, 10.083, -17.139], [0.972, 5.01, -17.136], [-4.805, 9.472, -17.1], [-3.85, 4.234, -15.99], [-7.04, 5.052, -15.952], [-6.659, 8.169, -15.94], [-10.174, 5.742, -15.943], [-0.401, 6.906, -15.945], [-0.856, 3.698, -15.94], [-9.746, 8.756, -15.941], [-3.477, 7.474, -15.92], [2.744, 6.356, -15.925], [-2.115, 5.6, -14.72], [-8.405, 6.959, -14.674], [-5.754, 3.151, -14.653], [-2.628, 2.385, -14.66], [0.576, 1.784, -14.629], [0.952, 5.032, -14.388], [-7.952, 10.23, -14.37], [-4.774, 9.854, -14.242], [-5.308, 7.516, -14.018], [-4.386, 5.41, -13.764], [-10.101, 8.237, -12.307], [-1.988, 3.037, -12.198], [0.166, 4.433, -12.137], [-2.038, 8.607, -12.043], [-8.076, 9.841, -12.004], [-8.088, 4.431, -11.925], [-5.982, 8.493, -11.695], [-4.03, 4.449, -11.688], [-1.953, 1.355, -10.209], [-10.096, 6.92, -10.107], [-1.944, 6.997, -10.077], [0.088, 5.707, -10.123], [-8.074, 11.311, -10.115], [-8.082, 5.687, -9.964], [-6.033, 6.889, -9.825], [-3.952, 5.754, -9.807], [-10.067, 8.508, -8.081], [-1.942, 2.805, -8.084], [-1.973, 8.538, -8.038], [-6.062, 8.588, -7.953], [0.017, 4.435, -8.074], [-8.079, 10.101, -8.046], [-8.026, 4.368, -7.992], [-3.952, 4.347, -7.934], [-8.024, 5.692, -6.018], [-6.018, 6.986, -6.018], [-4.012, 5.692, -6.018], [-2.006, 6.986, -6.018], [-12.035, 5.692, -6.018], [-10.03, 6.986, -6.018], [0.0, 5.692, -6.018], [-2.006, 1.294, -6.018], [-6.018, 8.538, -4.012], [-6.018, 2.846, -4.012], [2.006, 2.846, -4.012], [-2.006, 2.846, -4.012], [-8.024, 4.398, -4.012], [-4.012, 4.398, -4.012], [-8.024, 10.09, -4.012], [0.0, 4.398, -4.012], [-8.024, 5.692, -2.006], [-6.018, 6.986, -2.006], [-4.012, 5.692, -2.006], [-2.006, 6.986, -2.006], [-12.035, 5.692, -2.006], [-10.03, 6.986, -2.006], [0.0, 5.692, -2.006], [-2.006, 1.294, -2.006], [-6.018, 8.538, 0.0], [-6.018, 2.846, 0.0], [2.006, 2.846, 0.0], [-2.006, 2.846, 0.0], [-8.024, 4.398, 0.0], [-4.012, 4.398, 0.0], [-8.024, 10.09, 0.0], [0.0, 4.398, 0.0], [-8.024, 5.692, 2.006], [-6.018, 6.986, 2.006], [-4.012, 5.692, 2.006], [-2.006, 6.986, 2.006], [-12.035, 5.692, 2.006], [-10.03, 6.986, 2.006], [0.0, 5.692, 2.006], [-2.006, 1.294, 2.006], [-6.018, 8.538, 4.012], [-6.018, 2.846, 4.012], [2.006, 2.846, 4.012], [-2.006, 2.846, 4.012], [-8.024, 4.398, 4.012], [-4.012, 4.398, 4.012], [-8.024, 10.09, 4.012], [0.0, 4.398, 4.012], [-8.024, 5.692, 6.018], [-6.018, 6.986, 6.018], [-4.012, 5.692, 6.018], [-2.006, 6.986, 6.018], [-12.035, 5.692, 6.018], [-10.03, 6.986, 6.018], [0.0, 5.692, 6.018], [-2.006, 1.294, 6.018], [-4.066, 4.309, 7.984], [0.036, 4.409, 8.001], [-7.966, 10.125, 8.042], [-8.081, 4.421, 8.044], [-1.979, 2.872, 7.994], [-9.971, 8.565, 8.022], [-2.108, 8.513, 8.061], [-6.024, 8.496, 8.063], [-0.018, 5.822, 9.914], [-7.861, 11.491, 10.02], [-4.123, 5.489, 10.038], [-1.911, 1.289, 9.971], [-2.162, 6.831, 9.975], [-8.068, 5.684, 10.078], [-6.036, 6.872, 10.044], [-9.947, 7.169, 10.134], [-4.23, 3.917, 11.856], [-1.911, 2.93, 11.854], [-8.0, 4.137, 11.899], [-0.147, 4.814, 11.986], [-7.773, 10.207, 12.01], [1.982, 3.301, 12.036], [-6.06, 8.32, 12.106], [-2.238, 7.973, 12.226], [-0.854, 5.851, 14.116], [-4.488, 3.842, 14.127], [-7.736, 4.381, 14.153], [-6.948, 10.611, 14.215], [-4.142, 6.649, 14.219], [-7.308, 7.304, 14.261], [-10.447, 7.909, 14.325], [-1.392, 2.91, 14.358], [2.105, 5.472, 14.417], [-2.3, 8.014, 15.307], [-5.496, 8.653, 15.49], [0.793, 7.305, 15.548], [-9.082, 6.1, 15.549], [-5.914, 5.479, 15.548], [-2.724, 4.82, 15.581], [-8.63, 9.267, 15.618], [-0.161, 1.008, 15.637], [0.373, 4.167, 15.664], [-4.579, 3.549, 16.749], [-7.686, 4.166, 16.754], [-4.085, 6.763, 16.752], [-0.997, 6.118, 16.801], [-7.256, 7.358, 16.805], [-6.81, 10.499, 16.831], [-10.377, 7.968, 16.877], [-1.474, 2.926, 16.872], [2.098, 5.461, 16.921], [-8.584, 9.243, 18.157], [-9.028, 6.078, 18.129], [-5.464, 8.624, 18.097], [0.314, 4.188, 18.179], [-0.117, 1.024, 18.18], [-2.796, 4.835, 18.117], [0.76, 7.364, 18.14], [-5.9, 5.465, 18.096], [-2.336, 8.003, 18.104], [2.103, 5.458, 19.472], [-10.369, 7.98, 19.461], [-6.798, 10.508, 19.438], [-1.016, 6.104, 19.43], [-1.465, 2.927, 19.458], [-4.121, 6.735, 19.405], [-4.578, 3.564, 19.415], [-7.24, 7.351, 19.424], [-7.686, 4.185, 19.402], [-8.584, 9.251, 20.729], [-9.027, 6.09, 20.715], [-5.458, 8.621, 20.705], [0.32, 4.192, 20.746], [-0.124, 1.03, 20.742], [-2.795, 4.831, 20.713], [0.766, 7.357, 20.734], [-5.907, 5.463, 20.696], [-2.344, 7.994, 20.71], [2.103, 5.455, 22.061], [-10.372, 7.983, 22.049], [-6.802, 10.515, 22.04], [-1.013, 6.098, 22.051], [-1.465, 2.934, 22.06], [-4.125, 6.726, 22.035], [-4.577, 3.572, 22.041], [-7.241, 7.354, 22.033], [-7.691, 4.196, 22.032], [0.769, 7.361, 23.339], [0.324, 4.192, 23.342], [-0.126, 1.023, 23.328], [-2.349, 8.0, 23.32], [-2.794, 4.836, 23.312], [-5.462, 8.62, 23.322], [-5.91, 5.463, 23.308], [-8.585, 9.245, 23.314], [-9.025, 6.079, 23.307]]}, "structure_relaxed_in_r2scan": {"lattice_angstrom": [[4.012, 5.692, 0.0], [-12.035, 5.692, 0.0], [5.636, -2.085, 43.191]], "species": ["Si", "Si", "Si", "Si", "Si", "Si", "Si", "Si", "Si", "Si", "Si", "Si", "Si", "Si", "Si", "Si", "Si", "Si", "Mo", "Mo", "Mo", "Mo", "Mo", "Mo", "Mo", "Mo", "Mo", "P", "P", "Si", "P", "P", "Al", "Al", "Al", "P", "Al", "In", "In", "P", "In", "P", "P", "In", "P", "P", "P", "P", "Al", "Al", "Al", "P", "Al", "In", "In", "In", "In", "P", "P", "P", "P", "Al", "P", "Al", "P", "Al", "P", "Al", "P", "In", "In", "In", "In", "P", "P", "P", "P", "Al", "P", "Al", "P", "Al", "P", "Al", "P", "In", "In", "In", "In", "P", "P", "P", "P", "Al", "P", "Al", "P", "Al", "P", "Al", "P", "In", "In", "In", "In", "P", "P", "P", "P", "Al", "P", "Al", "P", "Al", "P", "Al", "P", "P", "P", "P", "P", "In", "In", "In", "In", "Al", "Al", "Al", "P", "P", "Al", "P", "P", "P", "In", "P", "P", "P", "In", "In", "In", "Si", "Si", "Si", "Si", "Si", "Si", "Si", "Si", "P", "Mo", "Mo", "Mo", "Mo", "Mo", "Mo", "Mo", "Mo", "Mo", "Si", "Si", "Si", "Si", "Si", "Si", "Si", "Si", "Si", "Si", "Si", "Si", "Si", "Si", "Si", "Si", "Si", "Si", "Mo", "Mo", "Mo", "Mo", "Mo", "Mo", "Mo", "Mo", "Mo", "Si", "Si", "Si", "Si", "Si", "Si", "Si", "Si", "Si", "Si", "Si", "Si", "Si", "Si", "Si", "Si", "Si", "Si", "Mo", "Mo", "Mo", "Mo", "Mo", "Mo", "Mo", "Mo", "Mo"], "cartesian_positions_angstrom": [[-3.975, 4.377, -18.532], [-0.407, 6.908, -18.515], [-0.842, 3.768, -18.516], [-10.212, 5.642, -18.507], [2.721, 6.269, -18.514], [-7.096, 5.014, -18.493], [-9.758, 8.824, -18.505], [-6.633, 8.186, -18.494], [-3.532, 7.541, -18.493], [-2.608, 2.458, -17.252], [-2.205, 5.653, -17.222], [0.504, 1.845, -17.214], [-8.438, 6.929, -17.214], [-5.79, 3.123, -17.189], [-5.285, 6.267, -17.159], [-7.978, 10.073, -17.128], [0.928, 5.04, -17.137], [-4.822, 9.453, -17.106], [-3.884, 4.264, -15.972], [-7.052, 5.074, -15.964], [-6.715, 8.158, -15.897], [-10.197, 5.729, -15.939], [-0.42, 6.936, -15.919], [-0.897, 3.734, -15.936], [-9.797, 8.787, -15.911], [-3.519, 7.488, -15.914], [2.723, 6.374, -15.913], [-2.1, 5.623, -14.688], [-8.515, 7.022, -14.616], [-5.78, 3.208, -14.65], [-2.64, 2.382, -14.633], [0.586, 1.687, -14.581], [0.918, 5.072, -14.36], [-7.972, 10.259, -14.341], [-4.768, 9.771, -14.294], [-5.3, 7.471, -14.01], [-4.257, 5.432, -13.689], [-10.016, 8.177, -12.297], [-1.946, 2.997, -12.175], [0.21, 4.392, -12.141], [-2.021, 8.555, -12.063], [-8.06, 9.878, -12.002], [-8.036, 4.456, -11.991], [-5.96, 8.532, -11.707], [-4.014, 4.379, -11.66], [-1.95, 1.34, -10.191], [-10.071, 6.921, -10.078], [-1.942, 6.975, -10.079], [0.09, 5.688, -10.135], [-8.053, 11.32, -10.097], [-8.062, 5.678, -9.99], [-6.017, 6.901, -9.857], [-3.95, 5.738, -9.812], [-10.052, 8.512, -8.074], [-1.94, 2.805, -8.084], [-1.968, 8.523, -8.052], [-6.044, 8.58, -7.967], [0.024, 4.43, -8.075], [-8.062, 10.095, -8.038], [-8.008, 4.369, -8.004], [-3.954, 4.343, -7.93], [-8.024, 5.692, -6.018], [-6.018, 6.986, -6.018], [-4.012, 5.692, -6.018], [-2.006, 6.986, -6.018], [-12.035, 5.692, -6.018], [-10.03, 6.986, -6.018], [0.0, 5.692, -6.018], [-2.006, 1.294, -6.018], [-6.018, 8.538, -4.012], [-6.018, 2.846, -4.012], [2.006, 2.846, -4.012], [-2.006, 2.846, -4.012], [-8.024, 4.398, -4.012], [-4.012, 4.398, -4.012], [-8.024, 10.09, -4.012], [0.0, 4.398, -4.012], [-8.024, 5.692, -2.006], [-6.018, 6.986, -2.006], [-4.012, 5.692, -2.006], [-2.006, 6.986, -2.006], [-12.035, 5.692, -2.006], [-10.03, 6.986, -2.006], [0.0, 5.692, -2.006], [-2.006, 1.294, -2.006], [-6.018, 8.538, 0.0], [-6.018, 2.846, 0.0], [2.006, 2.846, 0.0], [-2.006, 2.846, 0.0], [-8.024, 4.398, 0.0], [-4.012, 4.398, 0.0], [-8.024, 10.09, 0.0], [0.0, 4.398, 0.0], [-8.024, 5.692, 2.006], [-6.018, 6.986, 2.006], [-4.012, 5.692, 2.006], [-2.006, 6.986, 2.006], [-12.035, 5.692, 2.006], [-10.03, 6.986, 2.006], [0.0, 5.692, 2.006], [-2.006, 1.294, 2.006], [-6.018, 8.538, 4.012], [-6.018, 2.846, 4.012], [2.006, 2.846, 4.012], [-2.006, 2.846, 4.012], [-8.024, 4.398, 4.012], [-4.012, 4.398, 4.012], [-8.024, 10.09, 4.012], [0.0, 4.398, 4.012], [-8.024, 5.692, 6.018], [-6.018, 6.986, 6.018], [-4.012, 5.692, 6.018], [-2.006, 6.986, 6.018], [-12.035, 5.692, 6.018], [-10.03, 6.986, 6.018], [0.0, 5.692, 6.018], [-2.006, 1.294, 6.018], [-4.055, 4.316, 7.978], [0.026, 4.408, 8.016], [-7.978, 10.128, 8.04], [-8.074, 4.41, 8.039], [-1.983, 2.864, 8.001], [-9.982, 8.574, 8.001], [-2.091, 8.517, 8.048], [-6.032, 8.512, 8.044], [-0.024, 5.794, 9.953], [-7.886, 11.489, 10.014], [-4.109, 5.525, 10.008], [-1.933, 1.281, 9.98], [-2.141, 6.843, 9.957], [-8.077, 5.684, 10.064], [-6.047, 6.88, 10.008], [-9.964, 7.162, 10.094], [-4.214, 3.981, 11.825], [-1.935, 2.908, 11.874], [-8.043, 4.143, 11.897], [-0.129, 4.803, 12.064], [-7.814, 10.231, 12.012], [1.988, 3.215, 12.011], [-6.105, 8.312, 12.064], [-2.214, 8.041, 12.166], [-0.881, 5.855, 14.143], [-4.466, 3.881, 14.116], [-7.727, 4.298, 14.154], [-7.007, 10.688, 14.196], [-4.202, 6.647, 14.238], [-7.298, 7.378, 14.27], [-10.392, 7.854, 14.296], [-1.377, 2.894, 14.388], [2.095, 5.548, 14.396], [-2.292, 7.999, 15.139], [-5.485, 8.638, 15.522], [0.77, 7.338, 15.521], [-9.045, 6.085, 15.506], [-5.914, 5.457, 15.564], [-2.736, 4.816, 15.625], [-8.621, 9.291, 15.607], [-0.146, 1.042, 15.642], [0.384, 4.177, 15.657], [-4.604, 3.548, 16.776], [-7.698, 4.184, 16.784], [-4.084, 6.773, 16.76], [-0.962, 6.08, 16.824], [-7.266, 7.365, 16.809], [-6.803, 10.511, 16.832], [-10.358, 7.973, 16.87], [-1.468, 2.944, 16.884], [2.098, 5.492, 16.898], [-8.579, 9.258, 18.163], [-9.026, 6.083, 18.143], [-5.464, 8.618, 18.117], [0.328, 4.192, 18.187], [-0.107, 1.024, 18.187], [-2.806, 4.84, 18.149], [0.769, 7.369, 18.157], [-5.901, 5.468, 18.12], [-2.335, 7.997, 18.149], [2.106, 5.467, 19.482], [-10.359, 7.986, 19.464], [-6.794, 10.514, 19.453], [-1.016, 6.112, 19.443], [-1.459, 2.928, 19.476], [-4.125, 6.737, 19.424], [-4.574, 3.562, 19.439], [-7.24, 7.353, 19.438], [-7.687, 4.187, 19.416], [-8.58, 9.255, 20.749], [-9.02, 6.09, 20.736], [-5.461, 8.623, 20.732], [0.325, 4.195, 20.76], [-0.114, 1.033, 20.759], [-2.792, 4.829, 20.74], [0.771, 7.359, 20.76], [-5.909, 5.467, 20.724], [-2.345, 7.994, 20.74], [2.111, 5.455, 22.098], [-10.366, 7.983, 22.087], [-6.8, 10.52, 22.08], [-1.009, 6.095, 22.093], [-1.46, 2.932, 22.1], [-4.124, 6.726, 22.076], [-4.576, 3.574, 22.086], [-7.239, 7.358, 22.075], [-7.691, 4.199, 22.074], [0.768, 7.361, 23.391], [0.325, 4.197, 23.398], [-0.115, 1.024, 23.37], [-2.347, 7.998, 23.377], [-2.793, 4.842, 23.369], [-5.458, 8.622, 23.376], [-5.91, 5.466, 23.365], [-8.579, 9.251, 23.355], [-9.022, 6.085, 23.355]]}}], "notes_on_the_results": {"notes": ["the search could add or remove atoms at the chemical potentials given, as if from a reservoir, and the interface energy includes what that gained; had the two crystals been their only source, with pure elements left over or the alloy's proportions shifted, the same cells would give 2.03 J/m², or less if those elements reacted in turn"]}, "run_times": ["structure search with the learned potential PET-MAD, 6 runs (194 to 262 atoms): 927 to 1,496 s each on 16 vCPUs (AMD EPYC).", "r²SCAN relaxation in our DFT code, 4 runs (194 to 213 atoms): 360 to 613 s each on 16 vCPUs (Intel Xeon).", "r²SCAN single point in our DFT code (213 atoms): 1,095 s on 60 vCPUs (AMD EPYC).", "r²SCAN single point in our DFT code, 3 runs (194 to 213 atoms): 168 to 243 s each on 16 vCPUs (AMD EPYC, Intel Xeon)."]}